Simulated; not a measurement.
{"formula": "Cs3VF6", "space_group": "P2_1/c", "property": "effective masses", "method": {"name": "r²SCAN+U without spin–orbit coupling or phonons, as the bare bands' conductivity masses, averaged over each edge's carriers at 300 K", "program": "The DFT code and BoltzTraP2 26.3.1"}, "notes": ["A carrier's mass is the harmonic mean over directions.", "The distance to the next band is the least at one k-point, among the states within 0.1 eV of the edge.", "A density-of-states mass is that of one band with both spins which would hold as many carriers.", "The moments are held in their order, which a real crystal may have lost at 300 K. Another order, even of nearly the same energy, can halve or double a heavy mass.", "Values are capped at 50 mₑ. A heavier mass is only rough, and the interpolation's noise can make it far too light.", "These masses can depend strongly on the U, and with the same U two codes differed by a quarter in one of our tests. Real carriers in such a crystal may hop as small polarons, which are left out.", "Coordinates of k are in the reciprocal axes of the conventional cell.", "The remaining notes are on the crystal's structure and ground state.", "In our tests on five chlorides and bromides, the gap in r²SCAN with a U was up to 1.5 eV too narrow. We have tested no fluoride, whose gap may be several eV too narrow.", "r²SCAN+U can choose the wrong magnetic order, or give one to a crystal that really has none."], "caution": "Some of these results are doubtful; see the notes after them.", "structure": {"cell": {"a": 6.789, "b": 6.606, "c": 11.457, "beta": 124.44}, "sites": [["Cs", "2a", 0, 0, 0], ["Cs", "4e", 0.2609, 0.017, 0.7547], ["V", "2d", 0.5, 0, 0.5], ["F", "4e", 0.2331, 0.0075, 0.3007], ["F", "4e", 0.325, 0.6913, 0.0391], ["F", "4e", 0.359, 0.225, 0.5393]], "relaxed_in": "r²SCAN+U (U = 1 eV on V)", "starting_structure": "a calculated one from the Alexandria database"}, "values": {"electron_mass_mₑ": "over 50", "electron_masses_by_direction_mₑ": {"at 2° from c": "over 50", "along b": "over 50", "at 2° from the normal to the bc plane": "over 50"}, "electron_density_of_states_mass_mₑ": 16, "effective_density_of_conduction_states_at_300_K_per_cm3": 1.7e+21, "conduction_bottom_at": "Γ", "distance_to_the_next_conduction_band_of_its_spin_eV": 0.0, "distance_to_the_conduction_bottom_of_the_other_spin_eV": 1.22, "hole_mass_mₑ": "over 50", "hole_masses_by_direction_mₑ": {"at 15° from the normal to the ab plane": "over 50", "along b": "over 50", "at 15° from a": "over 50"}, "hole_density_of_states_mass_mₑ": 27, "effective_density_of_valence_states_at_300_K_per_cm3": 3.6e+21, "valence_top_at": "zone-boundary point k = (0.5, 0, 0)", "distance_to_the_next_valence_band_of_its_spin_eV": 0.0, "distance_to_the_valence_top_of_the_other_spin_eV": "over 3"}, "ground_state": {"method": "r²SCAN+U", "program": "dft", "energy_above_hull_meV_per_atom": 0, "magnetic_order": "ferromagnetic", "kind_of_order_is_decided_in_this_method": false}, "notes_on_the_results": {"notes": ["Electrons, whose edge lies at Γ: 150 mₑ at 2° from c, 190 along b and 240 at 2° from the normal to the bc plane, with a harmonic mean of 180. Their density-of-states mass, that of one band with both spins which would hold as many carriers as all their valleys do, is 16.3 mₑ. At the edge's own wavevector, the next band of its spin lies 0.04 eV higher. Among the states within 0.1 eV of the edge, that vertical distance falls to zero. The other spin's edge lies about 1.22 eV higher.", "Holes, whose edge lies at the zone-boundary point k = (0.5, 0, 0): 140 mₑ at 15° from the normal to the ab plane, 200 along b and 250 at 15° from a, with a harmonic mean of 190. Their density-of-states mass, that of one band with both spins which would hold as many carriers as all their valleys do, is 27.3 mₑ. At the edge's own wavevector, the next band of its spin lies 0.02 eV lower. Among the states within 0.1 eV of the edge, that vertical distance falls to zero. The other spin's edge lies about 3.46 eV lower.", "HSE06 puts the valence top at Γ, so the holes' masses may differ from these.", "The gap of these bands, 1.88 eV, is well under HSE06's, 3.73, but HSE06 can overstate the gaps of such compounds, so either may be the nearer.", "The remaining notes are on the crystal's structure and ground state.", "The magnetic order is undecided, since the lowest states are too close to rank with confidence."], "on_the_method": {"known_error": "We have no test on magnets or on bands as narrow as its electrons' and holes', whose masses depend strongly on the functional and the U, and whose real carriers often hop as small polarons."}}, "run_times": {"this_property": ["r²SCAN+U single point with band energies, 4 runs (20 atoms, 96 k-points, spin-polarised): from 28 s (bands at 42 k-points) to 2.2 min (bands at 320 k-points) on 16 vCPUs (Intel Xeon), summing to 4.6 min.", "BoltzTraP2, band interpolation and Boltzmann transport (20 atoms, 6 bands, 42 irreducible k-points): 3 s on 4 vCPUs (AMD EPYC).", "Together these used 74 vCPU-minutes."]}}